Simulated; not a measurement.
{"material": "amorphous Ga₀.₆Si₀.₄O₁.₄₆N₀.₁₆ on GaN", "family": "amorphous insulators on GaN and silicon carbide", "design": {"channel": "GaN", "host": "Ga", "guest": "Si", "share": 0.4, "nitrogen": 0.1}, "what": "one cell of amorphous Ga₀.₆Si₀.₄O₁.₄₆N₀.₁₆", "formula": "Ga27N7O66Si18", "method": "Quenched from the melt with the learned potential PET-MAD, which also gave the vibrations, and relaxed with its cell in r²SCAN (our DFT code). The gap with vibrations is from one snapshot, so its difference from the gap at rest is noisy. A gap is at Γ. It passes over one filled level for every 20 anions, and up to as many empty ones that are spread over fewer than ten atoms. The optical permittivity is from r²SCAN in VASP.", "check_against_measurements": {"summary": "Barriers for holes were compared with 18 photoemission values from three groups, mostly of simple oxides on GaN. A change of insulator within one group's values was 0.63 eV off, against 1.03 eV for predicting no change, but among the metal oxides alone it was hardly better than predicting no change. Barriers for electrons failed the same check (1.6 eV off, no better than no change), and oxynitrides, the interface's own dipole and the other properties are unchecked.", "properties": {"barrier for holes": {"bar": "missed, with an error in a change of 0.63 eV, where 0.5 was allowed and predicting no change gives 1.03", "least_change_taken_as_resolved": "0.65 eV"}}, "failed": {"barrier for electrons": "an error in a change of 1.63 eV, against a bar of 0.50 and 1.60 for predicting no change"}}, "known_limit": "Against 12 measured cases on GaN and SiC, ten of this method's conduction edges were within about 0.8 eV, as often high as low. MgO's was about 3 eV too low, and that of an oxide of Al and Ti 1.5 eV too high. So a change in the barrier for electrons between insulators was no better than predicting none.", "caveats": ["By our own rule, a cell is partly crystallised if its cations' strongest Bragg peak is over half a perfect crystal's. Glassy ones have 0.15 to 0.4 of it, and some lie between.", "The hybrid's gaps of these glasses can miss those of real films by about 2 eV either way. Silica's is 9.9 eV against a measured 8.9 (Afanas'ev and Stesmans, 2000), and MgO's barriers on GaN are 2.3 eV for holes and 0.1 for electrons, against a measured 1.2 and 2.8 (Supardan and colleagues, 2019)."], "quench_ps": 13.8, "partly_crystallised": false, "density_g_cm3": 3.431, "optical_permittivity_zz": 2.753, "gap_ev": {"r2scan": 2.893, "hse06": 4.058, "dielectric_dependent_pbe0": 5.962, "dielectric_dependent_pbe0_with_vibrations": 5.725}, "cations": {"Ga": {"anions_around": 4.111, "median_bond_angstrom": 1.883}, "Si": {"anions_around": 4.0, "median_bond_angstrom": 1.622}}, "largest_force_left_ev_angstrom": 0.127, "structure_from_learned_potential": {"lattice_angstrom": [[12.125, 0.0, 0.0], [0.0, 12.125, 0.0], [0.0, 0.0, 12.125]], "sites_fractional": [["Ga", 0.3241, 0.0633, 0.7127], ["O", 0.6084, 0.115, 0.8028], ["Ga", 0.023, 0.5467, 0.4954], ["O", 0.9491, 0.2753, 0.6123], ["O", 0.325, 0.8328, 0.3532], ["O", 0.2903, 0.0433, 0.229], ["O", 0.4469, 0.6273, 0.7353], ["Ga", 0.9751, 0.4037, 0.9714], ["O", 0.6691, 0.9564, 0.3698], ["Ga", 0.3934, 0.9461, 0.2972], ["N", 0.8026, 0.3392, 0.4258], ["O", 0.8188, 0.1055, 0.2474], ["O", 0.2743, 0.0293, 0.853], ["N", 0.8683, 0.1226, 0.7906], ["Si", 0.5893, 0.0594, 0.349], ["O", 0.7412, 0.5058, 0.2485], ["O", 0.1765, 0.6574, 0.8951], ["O", 0.0781, 0.6426, 0.0887], ["O", 0.201, 0.0939, 0.4509], ["O", 0.6231, 0.7486, 0.5753], ["O", 0.698, 0.1092, 0.0445], ["O", 0.6141, 0.4526, 0.752], ["O", 0.5577, 0.3105, 0.5598], ["O", 0.7588, 0.3036, 0.1638], ["O", 0.7944, 0.5704, 0.8654], ["Ga", 0.0507, 0.1344, 0.0994], ["Si", 0.7703, 0.4392, 0.1404], ["O", 0.6359, 0.7653, 0.1395], ["Ga", 0.4682, 0.4897, 0.7903], ["Ga", 0.3844, 0.7014, 0.3808], ["Si", 0.3824, 0.6161, 0.1539], ["O", 0.6505, 0.1662, 0.4178], ["Si", 0.7138, 0.6727, 0.892], ["O", 0.6831, 0.7357, 0.7805], ["O", 0.2873, 0.6716, 0.5127], ["O", 0.4529, 0.9803, 0.7512], ["Ga", 0.5434, 0.0779, 0.1], ["Si", 0.1691, 0.588, 0.0093], ["O", 0.4966, 0.9335, 0.1778], ["O", 0.785, 0.4174, 0.6352], ["O", 0.0684, 0.0786, 0.8197], ["Ga", 0.1865, 0.3103, 0.9797], ["Ga", 0.1598, 0.7599, 0.5471], ["O", 0.3416, 0.6015, 0.2779], ["Si", 0.7027, 0.8025, 0.6677], ["O", 0.2129, 0.7372, 0.7008], ["N", 0.0388, 0.2586, 0.9911], ["O", 0.3084, 0.2964, 0.8829], ["Si", 0.5212, 0.8229, 0.1005], ["O", 0.3445, 0.207, 0.6883], ["Ga", 0.0301, 0.3787, 0.7004], ["O", 0.8485, 0.7122, 0.1725], ["O", 0.4765, 0.4483, 0.9341], ["Ga", 0.7638, 0.2359, 0.3106], ["Ga", 0.7983, 0.9298, 0.3026], ["Ga", 0.6247, 0.4364, 0.6038], ["Si", 0.2128, 0.7729, 0.8366], ["Ga", 0.8789, 0.762, 0.4885], ["Ga", 0.4148, 0.9368, 0.9038], ["N", 0.7914, 0.9222, 0.1461], ["O", 0.934, 0.403, 0.8204], ["Si", 0.574, 0.0237, 0.7118], ["Ga", 0.3329, 0.648, 0.6535], ["Ga", 0.772, 0.4385, 0.8019], ["O", 0.763, 0.6433, 0.4437], ["O", 0.5902, 0.5371, 0.5061], ["O", 0.5945, 0.1247, 0.2329], ["O", 0.8967, 0.8592, 0.3815], ["O", 0.1224, 0.8701, 0.8587], ["O", 0.9097, 0.0912, 0.045], ["O", 0.0268, 0.0473, 0.5697], ["N", 0.8923, 0.4722, 0.0813], ["O", 0.6673, 0.4422, 0.0486], ["O", 0.2785, 0.2388, 0.0796], ["O", 0.3498, 0.426, 0.7151], ["O", 0.5585, 0.0902, 0.596], ["O", 0.1306, 0.8845, 0.4783], ["O", 0.0211, 0.695, 0.5216], ["Ga", 0.2815, 0.074, 0.0793], ["O", 0.8275, 0.8003, 0.6236], ["Si", 0.8008, 0.0568, 0.1181], ["Si", 0.556, 0.5167, 0.0155], ["Si", 0.1498, 0.9984, 0.8919], ["O", 0.742, 0.2099, 0.6098], ["O", 0.5323, 0.2502, 0.0549], ["Si", 0.1486, 0.0034, 0.5337], ["Si", 0.6258, 0.6612, 0.4742], ["O", 0.3312, 0.8123, 0.8762], ["O", 0.08, 0.4863, 0.612], ["O", 0.1547, 0.3104, 0.7461], ["O", 0.0688, 0.1649, 0.2415], ["O", 0.532, 0.8704, 0.9769], ["O", 0.4918, 0.5422, 0.1278], ["O", 0.6626, 0.9283, 0.6933], ["O", 0.9559, 0.5246, 0.3699], ["O", 0.7764, 0.7594, 0.9743], ["Ga", 0.9581, 0.1554, 0.9054], ["Ga", 0.8079, 0.498, 0.3814], ["O", 0.4171, 0.7426, 0.1237], ["O", 0.6023, 0.6249, 0.9517], ["Si", 0.6186, 0.1966, 0.5463], ["N", 0.1434, 0.0312, 0.0284], ["Ga", 0.9738, 0.1053, 0.6876], ["O", 0.2871, 0.5768, 0.0674], ["Ga", 0.4055, 0.2295, 0.9821], ["Ga", 0.9396, 0.6108, 0.1218], ["Si", 0.2883, 0.3118, 0.746], ["Ga", 0.7357, 0.1847, 0.7866], ["N", 0.4192, 0.0691, 0.0038], ["O", 0.4667, 0.0379, 0.3899], ["O", 0.232, 0.9829, 0.6342], ["O", 0.737, 0.3033, 0.8858], ["Ga", 0.1797, 0.1027, 0.3096], ["Si", 0.8291, 0.31, 0.5614], ["O", 0.129, 0.459, 0.9777], ["Si", 0.7638, 0.7906, 0.1048], ["Ga", 0.6753, 0.2695, 0.0253], ["O", 0.5358, 0.7025, 0.3871]]}, "structure_after_r2scan": {"lattice_angstrom": [[12.248, 0.072, 0.14], [0.072, 11.768, 0.293], [0.14, 0.293, 11.902]], "sites_fractional": [["Ga", 0.3264, 0.0804, 0.7044], ["O", 0.5957, 0.11, 0.8098], ["Ga", 0.0059, 0.5923, 0.4758], ["O", 0.9569, 0.2438, 0.6154], ["O", 0.322, 0.8033, 0.3641], ["O", 0.2733, 0.027, 0.2436], ["O", 0.4606, 0.6344, 0.6829], ["Ga", 0.9692, 0.4056, 0.9809], ["O", 0.6644, 0.9592, 0.3856], ["Ga", 0.3831, 0.9362, 0.3092], ["N", 0.8266, 0.3264, 0.4174], ["O", 0.8117, 0.1065, 0.2357], ["O", 0.2737, 0.0422, 0.8473], ["N", 0.8579, 0.1056, 0.8041], ["Si", 0.5816, 0.0554, 0.3432], ["O", 0.7297, 0.5081, 0.2494], ["O", 0.1696, 0.6746, 0.9503], ["O", 0.0899, 0.6086, 0.1523], ["O", 0.1565, 0.1398, 0.4653], ["O", 0.652, 0.7548, 0.5671], ["O", 0.6975, 0.104, 0.0267], ["O", 0.6297, 0.4644, 0.7375], ["O", 0.5865, 0.3361, 0.5363], ["O", 0.741, 0.3064, 0.1683], ["O", 0.7927, 0.5637, 0.8633], ["Ga", 0.0385, 0.1153, 0.1029], ["Si", 0.7628, 0.4448, 0.1385], ["O", 0.6327, 0.7357, 0.1414], ["Ga", 0.4879, 0.5121, 0.7719], ["Ga", 0.3928, 0.6622, 0.399], ["Si", 0.3847, 0.5876, 0.1594], ["O", 0.6334, 0.1776, 0.394], ["Si", 0.7196, 0.6745, 0.8872], ["O", 0.7024, 0.7491, 0.7734], ["O", 0.2806, 0.6516, 0.5146], ["O", 0.449, 0.9845, 0.7443], ["Ga", 0.5389, 0.0271, 0.0904], ["Si", 0.1652, 0.5758, 0.0471], ["O", 0.4849, 0.8986, 0.1984], ["O", 0.8009, 0.3894, 0.6372], ["O", 0.0677, 0.0862, 0.8106], ["Ga", 0.1761, 0.3065, 0.9863], ["Ga", 0.1991, 0.7795, 0.4598], ["O", 0.354, 0.5724, 0.2901], ["Si", 0.7198, 0.8206, 0.6571], ["O", 0.2214, 0.7085, 0.7378], ["N", 0.0305, 0.2528, 0.9961], ["O", 0.2988, 0.304, 0.8845], ["Si", 0.5188, 0.7987, 0.1103], ["O", 0.3379, 0.2316, 0.6814], ["Ga", 0.0152, 0.3795, 0.6925], ["O", 0.8586, 0.712, 0.1692], ["O", 0.4797, 0.4606, 0.916], ["Ga", 0.7722, 0.23, 0.3091], ["Ga", 0.7797, 0.8876, 0.3169], ["Ga", 0.6627, 0.4497, 0.5912], ["Si", 0.2189, 0.7675, 0.858], ["Ga", 0.9442, 0.8671, 0.51], ["Ga", 0.4077, 0.9459, 0.9037], ["N", 0.7633, 0.9115, 0.1551], ["O", 0.9298, 0.3916, 0.8247], ["Si", 0.5694, 0.0343, 0.7052], ["Ga", 0.3162, 0.6193, 0.6658], ["Ga", 0.7736, 0.4244, 0.8078], ["O", 0.7473, 0.7395, 0.3666], ["O", 0.7113, 0.5562, 0.4841], ["O", 0.5833, 0.0982, 0.2121], ["O", 0.9114, 0.9195, 0.3751], ["O", 0.131, 0.8737, 0.8521], ["O", 0.906, 0.0688, 0.0426], ["O", 0.0198, 0.9944, 0.5886], ["N", 0.8911, 0.4724, 0.0952], ["O", 0.6717, 0.4521, 0.0378], ["O", 0.2693, 0.2343, 0.0877], ["O", 0.3396, 0.4563, 0.7161], ["O", 0.5466, 0.1162, 0.5938], ["O", 0.1552, 0.9298, 0.4379], ["O", 0.0521, 0.7378, 0.489], ["Ga", 0.2722, 0.069, 0.0893], ["O", 0.8476, 0.8333, 0.6224], ["Si", 0.7937, 0.0458, 0.1187], ["Si", 0.5566, 0.5183, 0.0042], ["Si", 0.1508, 0.0028, 0.8871], ["O", 0.7497, 0.1835, 0.5784], ["O", 0.5161, 0.2787, 0.056], ["Si", 0.1464, 0.0214, 0.5374], ["Si", 0.6571, 0.6897, 0.4516], ["O", 0.3349, 0.8135, 0.8972], ["O", 0.0176, 0.4923, 0.586], ["O", 0.1497, 0.3414, 0.7395], ["O", 0.0527, 0.1453, 0.2454], ["O", 0.5354, 0.886, 0.9974], ["O", 0.4953, 0.5212, 0.1245], ["O", 0.6628, 0.9441, 0.6767], ["O", 0.9377, 0.5577, 0.3492], ["O", 0.7731, 0.7585, 0.9739], ["Ga", 0.9556, 0.1572, 0.9038], ["Ga", 0.8044, 0.4829, 0.3767], ["O", 0.4129, 0.7188, 0.1174], ["O", 0.5983, 0.6359, 0.9394], ["Si", 0.6258, 0.207, 0.529], ["N", 0.1423, 0.0265, 0.0265], ["Ga", 0.9584, 0.0884, 0.6924], ["O", 0.2868, 0.5411, 0.0861], ["Ga", 0.3982, 0.234, 0.9912], ["Ga", 0.946, 0.5906, 0.1804], ["Si", 0.2802, 0.3336, 0.7468], ["Ga", 0.7262, 0.1424, 0.8577], ["N", 0.4111, 0.0681, 0.0101], ["O", 0.459, 0.0309, 0.3914], ["O", 0.2389, 0.995, 0.6255], ["O", 0.7311, 0.294, 0.9007], ["Ga", 0.158, 0.0852, 0.3256], ["Si", 0.84, 0.2849, 0.5562], ["O", 0.1197, 0.4583, 0.9903], ["Si", 0.7601, 0.7774, 0.1081], ["Ga", 0.6583, 0.2701, 0.0424], ["O", 0.5358, 0.6699, 0.4112]]}, "run_times": ["r²SCAN and HSE06 on the channel's crystal in our DFT code (4 atoms): 11 s on 16 vCPUs (Intel Xeon).", "melt, quench and vibrations of the glass with PET-MAD, 6 runs (118 atoms): 1,770 to 1,941 s each on 4 vCPUs (Intel Xeon).", "r²SCAN relaxation of the glass in our DFT code, 6 runs (118 atoms): 139 to 835 s each on 16 vCPUs (AMD EPYC).", "levels of the glass in our DFT code, once with HSE06 and twice with dielectric-dependent PBE0, 6 runs (118 atoms): 294 to 612 s each on 16 vCPUs (AMD EPYC).", "melt and quench of the insulator on the channel with PET-MAD, 10 runs (307 atoms): 700 to 2,262 s each on 16 vCPUs (AMD EPYC, Intel Xeon).", "r²SCAN relaxation of the stack in our DFT code, 10 runs (397 atoms): 352 to 1,038 s each on 16 vCPUs (AMD EPYC)."]}